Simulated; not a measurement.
{"formula": "Na2VF5", "space_group": "C2/c", "property": "Bader charges", "method": {"name": "r²SCAN+U (U = 1 eV on V), with Bader's analysis of the density", "program": "our DFT code", "known_error": "In our tests on over 100 crystals, our DFT code's and VASP's mean charges of an element differed by 0.01 e in the median, and by about 0.3 e at most, in perchlorates, where our DFT code's match a calculation with all the electrons."}, "notes": ["A Bader charge is not an oxidation state: in a salt it's usually smaller, and in an alloy it also counts how the atoms share the space.", "Our own script averages the atoms' charges, and gives any maximum of the density on a bond between two like atoms of a non-metal or metalloid to those atoms.", "The remaining notes are on the crystal's structure and ground state.", "In our tests on five chlorides and bromides, the gap in r²SCAN with a U was up to 1.5 eV too narrow. We have tested no fluoride, whose gap may be several eV too narrow.", "r²SCAN+U can choose the wrong magnetic order, or give one to a crystal that really has none."], "structure": {"cell": {"a": 11.546, "b": 5.366, "c": 7.445, "beta": 113.45}, "sites": [["Na", "8f", 0.1403, 0.4928, 0.2625], ["V", "4a", 0, 0, 0], ["F", "4e", 0, 0.1558, 0.25], ["F", "8f", 0.0733, 0.305, 0.9634], ["F", "8f", 0.1636, 0.1411, 0.6348]], "relaxed_in": "r²SCAN+U (U = 1 eV on V)", "starting_structure": "a calculated one from the Alexandria database"}, "values": {"mean_charges_e": {"Na": 0.91, "V": 2.12, "F": -0.79}, "mean_basin_volumes_Å3": {"Na": 8.5, "V": 7.8, "F": 16.0}}, "ground_state": {"method": "r²SCAN+U", "program": "our DFT code", "energy_above_hull_meV_per_atom": 2, "magnetic_order": "antiferromagnetic"}, "run_times": {"this_property": ["Our DFT code, r²SCAN+U single point with Bader charges (16 atoms, 200 k-points, spin-polarised): 62 s on 16 vCPUs (Intel Xeon)."]}}